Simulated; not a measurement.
{"formula": "SrTeSe2", "space_group": "Pm", "property": "band gap", "method": {"name": "HSE06, without phonons or spin–orbit coupling, but for the values that name the coupling", "program": "dft"}, "notes": ["HSE06's band edges were sought on its k-mesh, at points where the ground state's bands lie at or near their edges, and where its own levels pointed to a narrower gap. So a place that symmetry doesn't fix is usually taken from those bands, and is only rough.", "The change that spin–orbit coupling makes to the gap is from HSE06 made self-consistent with it.", "In our tests on 16 gaps under 4 eV, HSE06 with the coupling was 0.2 eV narrower than measured on average, and it can be 1 eV narrower in an ionic crystal.", "Coordinates of k are in the reciprocal axes of the conventional cell."], "structure": {"cell": {"a": 4.434, "b": 7.746, "c": 7.077, "beta": 92.34}, "sites": [["Sr", "1a", 0, 0, 0], ["Sr", "1b", 0.0126, 0.5, 0.3013], ["Te", "1a", 0.2559, 0, 0.4734], ["Te", "1b", 0.3258, 0.5, 0.8731], ["Se", "2c", -0.0094, 0.25, 0.6492], ["Se", "2c", 0.5133, 0.2546, 0.1405]], "relaxed_in": "r²SCAN+rVV10", "starting_structure": "a calculated one from the Alexandria database"}, "values": {"band_gap_eV": 0.94, "gap_type": "indirect", "valence_top_at": "near k = (0.34, 0, −0.19)", "conduction_bottom_at": "near k = (0.17, 0, 0.03)", "least_direct_gap_eV": 1.13, "least_direct_gap_at": "near k = (0.22, 0, −0.01)", "band_gap_with_spin_orbit_eV": 0.79, "least_direct_gap_with_spin_orbit_eV": 1.0}, "ground_state": {"method": "r²SCAN+rVV10", "program": "dft", "energy_above_hull_meV_per_atom": 56, "band_gap_eV": 0.59, "band_gap_with_spin_orbit_eV": 0.47, "magnetic_order": "none"}, "notes_on_the_results": {"on_the_method": {"known_error": "In our tests on 27 semiconductors to which it gave under 1 eV, HSE06 missed the measured gap by 0.2 eV on average."}}, "run_times": {"this_property": ["HSE06 single point with band energies, 2 runs (8 atoms): 32 s (16 k-points, bands at 4 k-points) and 50 s (72 k-points, bands at 7 k-points) on 16 vCPUs (AMD EPYC).", "HSE06+SOC single point with band energies (8 atoms, 16 k-points, bands at 4 k-points): 2.6 min on 16 vCPUs (AMD EPYC).", "Together these used 64 vCPU-minutes."]}}